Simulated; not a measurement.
{"formula": "PtSnO4", "space_group": "I4_1md", "property": "band gap", "method": {"name": "HSE06, without phonons or spin–orbit coupling, but for the values that name the coupling", "program": "dft", "known_error": "We have no test on such crystals, and in our tests on nine compounds of Pd, Pt or Ir without moments, none an oxide, fluoride or chloride, HSE06 missed the measured gap by 0.3 eV on average, either way."}, "notes": ["If this gap lies between the filled and the empty d levels of Pt, excitations within that shell can absorb light far below it.", "HSE06's band edges were sought on its k-mesh, at points where the ground state's bands lie at or near their edges, and where its own levels pointed to a narrower gap. So a place that symmetry doesn't fix is usually taken from those bands, and is only rough.", "The change that spin–orbit coupling makes to the gap is from HSE06 made self-consistent with it.", "Coordinates of k are in the reciprocal axes of the conventional cell."], "values": {"band_gap_eV": 2.62, "gap_type": "indirect, but nearly direct", "valence_top_at": "near k = (0, 0, 0.7)", "conduction_bottom_at": "near k = (0, 0, 0.86)", "least_direct_gap_eV": 2.65, "least_direct_gap_at": "near k = (0, 0, 0.83)", "band_gap_with_spin_orbit_eV": 2.64, "gap_type_with_spin_orbit": "indirect", "least_direct_gap_with_spin_orbit_eV": 2.73}, "structure": {"cell": {"a": 6.564, "c": 6.4}, "sites": [["Pt", "4a", 0, 0, 0], ["Sn", "4a", 0, 0, 0.4945], ["O", "8b", 0, 0.3073, 0.0001], ["O", "8b", 0, 0.309, 0.4929]], "relaxed_in": "r²SCAN", "starting_structure": "a calculated one, made by putting other elements into a structure from the Materials Project or the Crystallography Open Database and relaxing it with the learned potential PET-OMat"}, "ground_state": {"method": "r²SCAN", "program": "dft", "energy_above_hull_meV_per_atom": 18, "band_gap_eV": 1.26, "band_gap_with_spin_orbit_eV": 1.29, "magnetic_order": "none"}, "notes_on_the_results": {"notes": ["At their nearest, the two edges' k-points lie 0.15 Å⁻¹ apart."]}, "run_times": {"this_property": ["HSE06 single point with band energies, 2 runs (12 atoms): 17 s (3×3×3 k-mesh, bands at 4 k-points) and 45 s (5×5×5 k-mesh, bands at 7 k-points) on 16 vCPUs (AMD EPYC).", "HSE06+SOC single point with band energies (12 atoms, 3×3×3 k-mesh, bands at 4 k-points): 2.0 min on 16 vCPUs (AMD EPYC).", "Together these used 49 vCPU-minutes."]}}